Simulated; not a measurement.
{"material": "amorphous Zr₀.₆Hf₀.₄O₂ on GaN", "family": "amorphous insulators on GaN and silicon carbide", "design": {"channel": "GaN", "host": "Zr", "guest": "Hf", "share": 0.4, "nitrogen": 0}, "what": "one periodic stack of amorphous Zr₀.₆Hf₀.₄O₂ and GaN(0001), with two interfaces", "formula": "Ga120Hf14Zr21H18N120O79", "method": "Quenched from the melt with the learned potential PET-MAD, and partly relaxed in r²SCAN with the channel's inner planes held. The barriers use this stack's line-up, HSE06 edges for the channel, and dielectric-dependent PBE0 edges for the vibrating glass. The channel is two mirrored halves, whose backs are capped with hydrogen and face each other across a gap.", "check_against_measurements": {"summary": "Barriers for holes were compared with 18 photoemission values from three groups, mostly of simple oxides on GaN. A change of insulator within one group's values was 0.63 eV off, against 1.03 eV for predicting no change, but among the metal oxides alone it was hardly better than predicting no change. Barriers for electrons failed the same check (1.6 eV off, no better than no change), and oxynitrides, the interface's own dipole and the other properties are unchecked.", "properties": {"barrier for holes": {"bar": "missed, with an error in a change of 0.63 eV, where 0.5 was allowed and predicting no change gives 1.03", "least_change_taken_as_resolved": "0.65 eV"}}, "failed": {"barrier for electrons": "an error in a change of 1.63 eV, against a bar of 0.50 and 1.60 for predicting no change"}}, "known_limit": "Against 12 measured cases on GaN and SiC, ten of this method's conduction edges were within about 0.8 eV, as often high as low. MgO's was about 3 eV too low, and that of an oxide of Al and Ti 1.5 eV too high. So a change in the barrier for electrons between insulators was no better than predicting none.", "caveats": ["By our own rule, a cell is partly crystallised if its cations' strongest Bragg peak is over half a perfect crystal's. Glassy ones have 0.15 to 0.4 of it, and some lie between.", "The hybrid's gaps of these glasses can miss those of real films by about 2 eV either way. Silica's is 9.9 eV against a measured 8.9 (Afanas'ev and Stesmans, 2000), and MgO's barriers on GaN are 2.3 eV for holes and 0.1 for electrons, against a measured 1.2 and 2.8 (Supardan and colleagues, 2019)."], "against_photoemission": "This very pair wasn't compared. In the check's ZrO₂ on GaN, the insulator's conduction edge over the channel's valence edge is 0.32 eV below one group's measured value, and the barrier for holes is 0.75 eV above one group's measured value. This design may miss by another amount.", "quench_ps": 13.8, "partly_crystallised": false, "strongest_bragg_peak_of_the_cations": 0.408, "barriers_ev": {"electrons": 1.504, "holes": 0.973}, "r2scan_gap_at_one_k_point_ev": 2.42, "largest_force_left_ev_angstrom": 0.196, "structure_from_learned_potential": {"lattice_angstrom": [[9.567, 5.524, 0.0], [-9.567, 5.524, 0.0], [0.0, 0.0, 44.473]], "sites_fractional": [["Ga", 0.001, 0.501, 0.6299], ["Ga", 0.1651, 0.8355, 0.6294], ["Ga", 0.0011, 0.0008, 0.6303], ["Ga", 0.1672, 0.3355, 0.6293], ["Ga", 0.3314, 0.6654, 0.6314], ["Ga", 0.3364, 0.1683, 0.6307], ["Ga", 0.5043, 0.5049, 0.6309], ["Ga", 0.6668, 0.8366, 0.6316], ["Ga", 0.4962, 0.9979, 0.6321], ["Ga", 0.6672, 0.3364, 0.6311], ["Ga", 0.8328, 0.6713, 0.6308], ["Ga", 0.8326, 0.1669, 0.6317], ["N", 0.1674, 0.6686, 0.6162], ["N", 0.3341, 0.0009, 0.6161], ["N", 0.1686, 0.168, 0.6165], ["N", 0.3356, 0.5021, 0.6168], ["N", 0.4985, 0.8324, 0.617], ["N", 0.5022, 0.3376, 0.616], ["N", 0.6679, 0.6719, 0.6164], ["N", 0.8338, 0.0012, 0.6167], ["N", 0.6646, 0.1664, 0.6181], ["N", 0.8332, 0.5036, 0.6165], ["N", 0.9991, 0.8346, 0.616], ["N", 0.9975, 0.3323, 0.6161], ["Ga", 0.167, 0.6669, 0.5724], ["Ga", 0.334, 0.0003, 0.5724], ["Ga", 0.1672, 0.1667, 0.5725], ["Ga", 0.3341, 0.5007, 0.5726], ["Ga", 0.4999, 0.8331, 0.573], ["Ga", 0.5005, 0.3341, 0.5725], ["Ga", 0.6669, 0.6675, 0.5726], ["Ga", 0.8332, 1.0, 0.5727], ["Ga", 0.6663, 0.1665, 0.5733], ["Ga", 0.8331, 0.5005, 0.5727], ["Ga", 0.9996, 0.8333, 0.5722], ["Ga", 0.9991, 0.3328, 0.5724], ["N", 0.0, 0.5, 0.5581], ["N", 0.1667, 0.8333, 0.5581], ["N", 0.0, 0.0, 0.5581], ["N", 0.1667, 0.3333, 0.5581], ["N", 0.3333, 0.6667, 0.5581], ["N", 0.3333, 0.1667, 0.5581], ["N", 0.5, 0.5, 0.5581], ["N", 0.6667, 0.8333, 0.5581], ["N", 0.5, 0.0, 0.5581], ["N", 0.6667, 0.3333, 0.5581], ["N", 0.8333, 0.6667, 0.5581], ["N", 0.8333, 0.1667, 0.5581], ["Ga", 0.0, 0.5, 0.5141], ["Ga", 0.1667, 0.8333, 0.5141], ["Ga", 0.0, 0.0, 0.5141], ["Ga", 0.1667, 0.3333, 0.5141], ["Ga", 0.3333, 0.6667, 0.5141], ["Ga", 0.3333, 0.1667, 0.5141], ["Ga", 0.5, 0.5, 0.5141], ["Ga", 0.6667, 0.8333, 0.5141], ["Ga", 0.5, 0.0, 0.5141], ["Ga", 0.6667, 0.3333, 0.5141], ["Ga", 0.8333, 0.6667, 0.5141], ["Ga", 0.8333, 0.1667, 0.5141], ["N", 0.1667, 0.6667, 0.4997], ["N", 0.3333, 1.0, 0.4997], ["N", 0.1667, 0.1667, 0.4997], ["N", 0.3333, 0.5, 0.4997], ["N", 0.5, 0.8333, 0.4997], ["N", 0.5, 0.3333, 0.4997], ["N", 0.6667, 0.6667, 0.4997], ["N", 0.8333, 1.0, 0.4997], ["N", 0.6667, 0.1667, 0.4997], ["N", 0.8333, 0.5, 0.4997], ["N", 0.0, 0.8333, 0.4997], ["N", 1.0, 0.3333, 0.4997], ["Ga", 0.1667, 0.6667, 0.4557], ["Ga", 0.3333, 1.0, 0.4557], ["Ga", 0.1667, 0.1667, 0.4557], ["Ga", 0.3333, 0.5, 0.4557], ["Ga", 0.5, 0.8333, 0.4557], ["Ga", 0.5, 0.3333, 0.4557], ["Ga", 0.6667, 0.6667, 0.4557], ["Ga", 0.8333, 1.0, 0.4557], ["Ga", 0.6667, 0.1667, 0.4557], ["Ga", 0.8333, 0.5, 0.4557], ["Ga", 0.0, 0.8333, 0.4557], ["Ga", 1.0, 0.3333, 0.4557], ["N", 0.0, 0.5, 0.4413], ["N", 0.1667, 0.8333, 0.4413], ["N", 0.0, 0.0, 0.4413], ["N", 0.1667, 0.3333, 0.4413], ["N", 0.3333, 0.6667, 0.4413], ["N", 0.3333, 0.1667, 0.4413], ["N", 0.5, 0.5, 0.4413], ["N", 0.6667, 0.8333, 0.4413], ["N", 0.5, 0.0, 0.4413], ["N", 0.6667, 0.3333, 0.4413], ["N", 0.8333, 0.6667, 0.4413], ["N", 0.8333, 0.1667, 0.4413], ["Ga", 0.0, 0.5, 0.3973], ["Ga", 0.1667, 0.8333, 0.3973], ["Ga", 0.0, 0.0, 0.3973], ["Ga", 0.1667, 0.3333, 0.3973], ["Ga", 0.3333, 0.6667, 0.3973], ["Ga", 0.3333, 0.1667, 0.3973], ["Ga", 0.5, 0.5, 0.3973], ["Ga", 0.6667, 0.8333, 0.3973], ["Ga", 0.5, 0.0, 0.3973], ["Ga", 0.6667, 0.3333, 0.3973], ["Ga", 0.8333, 0.6667, 0.3973], ["Ga", 0.8333, 0.1667, 0.3973], ["N", 0.1667, 0.6667, 0.3829], ["N", 0.3333, 1.0, 0.3829], ["N", 0.1667, 0.1667, 0.3829], ["N", 0.3333, 0.5, 0.3829], ["N", 0.5, 0.8333, 0.3829], ["N", 0.5, 0.3333, 0.3829], ["N", 0.6667, 0.6667, 0.3829], ["N", 0.8333, 1.0, 0.3829], ["N", 0.6667, 0.1667, 0.3829], ["N", 0.8333, 0.5, 0.3829], ["N", 0.0, 0.8333, 0.3829], ["N", 1.0, 0.3333, 0.3829], ["H", 0.3333, 1.0, 0.36], ["H", 0.1667, 0.1667, 0.36], ["H", 0.3333, 0.5, 0.36], ["H", 0.5, 0.8333, 0.36], ["H", 0.6667, 0.6667, 0.36], ["H", 0.6667, 0.1667, 0.36], ["H", 0.8333, 0.5, 0.36], ["H", 0.0, 0.8333, 0.36], ["H", 1.0, 0.3333, 0.36], ["Ga", 0.0024, 0.4975, 0.0008], ["Ga", 0.1646, 0.8294, 0.0001], ["Ga", 0.9968, 0.9931, 0.0017], ["Ga", 0.1642, 0.3279, 0.0001], ["Ga", 0.3312, 0.662, 0.9995], ["Ga", 0.3322, 0.164, 0.9988], ["Ga", 0.5029, 0.5012, 0.9986], ["Ga", 0.6673, 0.8329, 0.0005], ["Ga", 0.4973, 0.9962, 0.0], ["Ga", 0.6632, 0.3329, 0.0003], ["Ga", 0.8305, 0.662, 0.0011], ["Ga", 0.8312, 0.1649, 0.0023], ["N", 0.1671, 0.6651, 0.0146], ["N", 0.3307, 0.9967, 0.014], ["N", 0.1654, 0.1624, 0.0139], ["N", 0.3328, 0.4961, 0.0131], ["N", 0.4968, 0.8292, 0.0141], ["N", 0.4975, 0.3328, 0.014], ["N", 0.6667, 0.6666, 0.0148], ["N", 0.8342, 0.9994, 0.0154], ["N", 0.6612, 0.1647, 0.0147], ["N", 0.8327, 0.4959, 0.0144], ["N", 0.9985, 0.8276, 0.015], ["N", 0.0008, 0.33, 0.0153], ["Ga", 0.1671, 0.6667, 0.0584], ["Ga", 0.3331, 0.9998, 0.058], ["Ga", 0.167, 0.1664, 0.0581], ["Ga", 0.3337, 0.4997, 0.0577], ["Ga", 0.4995, 0.8328, 0.0581], ["Ga", 0.4996, 0.3334, 0.058], ["Ga", 0.6665, 0.6667, 0.0584], ["Ga", 0.8335, 0.9998, 0.0589], ["Ga", 0.6655, 0.1665, 0.0585], ["Ga", 0.8333, 0.4993, 0.0584], ["Ga", 0.0001, 0.8324, 0.0587], ["Ga", 0.0006, 0.333, 0.0588], ["N", 0.0, 0.5, 0.0728], ["N", 0.1667, 0.8333, 0.0728], ["N", 0.0, 0.0, 0.0728], ["N", 0.1667, 0.3333, 0.0728], ["N", 0.3333, 0.6667, 0.0728], ["N", 0.3333, 0.1667, 0.0728], ["N", 0.5, 0.5, 0.0728], ["N", 0.6667, 0.8333, 0.0728], ["N", 0.5, 0.0, 0.0728], ["N", 0.6667, 0.3333, 0.0728], ["N", 0.8333, 0.6667, 0.0728], ["N", 0.8333, 0.1667, 0.0728], ["Ga", 0.0, 0.5, 0.1168], ["Ga", 0.1667, 0.8333, 0.1168], ["Ga", 0.0, 0.0, 0.1168], ["Ga", 0.1667, 0.3333, 0.1168], ["Ga", 0.3333, 0.6667, 0.1168], ["Ga", 0.3333, 0.1667, 0.1168], ["Ga", 0.5, 0.5, 0.1168], ["Ga", 0.6667, 0.8333, 0.1168], ["Ga", 0.5, 0.0, 0.1168], ["Ga", 0.6667, 0.3333, 0.1168], ["Ga", 0.8333, 0.6667, 0.1168], ["Ga", 0.8333, 0.1667, 0.1168], ["N", 0.1667, 0.6667, 0.1312], ["N", 0.3333, 1.0, 0.1312], ["N", 0.1667, 0.1667, 0.1312], ["N", 0.3333, 0.5, 0.1312], ["N", 0.5, 0.8333, 0.1312], ["N", 0.5, 0.3333, 0.1312], ["N", 0.6667, 0.6667, 0.1312], ["N", 0.8333, 1.0, 0.1312], ["N", 0.6667, 0.1667, 0.1312], ["N", 0.8333, 0.5, 0.1312], ["N", 0.0, 0.8333, 0.1312], ["N", 1.0, 0.3333, 0.1312], ["Ga", 0.1667, 0.6667, 0.1752], ["Ga", 0.3333, 1.0, 0.1752], ["Ga", 0.1667, 0.1667, 0.1752], ["Ga", 0.3333, 0.5, 0.1752], ["Ga", 0.5, 0.8333, 0.1752], ["Ga", 0.5, 0.3333, 0.1752], ["Ga", 0.6667, 0.6667, 0.1752], ["Ga", 0.8333, 1.0, 0.1752], ["Ga", 0.6667, 0.1667, 0.1752], ["Ga", 0.8333, 0.5, 0.1752], ["Ga", 0.0, 0.8333, 0.1752], ["Ga", 1.0, 0.3333, 0.1752], ["N", 0.0, 0.5, 0.1896], ["N", 0.1667, 0.8333, 0.1896], ["N", 0.0, 0.0, 0.1896], ["N", 0.1667, 0.3333, 0.1896], ["N", 0.3333, 0.6667, 0.1896], ["N", 0.3333, 0.1667, 0.1896], ["N", 0.5, 0.5, 0.1896], ["N", 0.6667, 0.8333, 0.1896], ["N", 0.5, 0.0, 0.1896], ["N", 0.6667, 0.3333, 0.1896], ["N", 0.8333, 0.6667, 0.1896], ["N", 0.8333, 0.1667, 0.1896], ["Ga", 0.0, 0.5, 0.2336], ["Ga", 0.1667, 0.8333, 0.2336], ["Ga", 0.0, 0.0, 0.2336], ["Ga", 0.1667, 0.3333, 0.2336], ["Ga", 0.3333, 0.6667, 0.2336], ["Ga", 0.3333, 0.1667, 0.2336], ["Ga", 0.5, 0.5, 0.2336], ["Ga", 0.6667, 0.8333, 0.2336], ["Ga", 0.5, 0.0, 0.2336], ["Ga", 0.6667, 0.3333, 0.2336], ["Ga", 0.8333, 0.6667, 0.2336], ["Ga", 0.8333, 0.1667, 0.2336], ["N", 0.1667, 0.6667, 0.248], ["N", 0.3333, 1.0, 0.248], ["N", 0.1667, 0.1667, 0.248], ["N", 0.3333, 0.5, 0.248], ["N", 0.5, 0.8333, 0.248], ["N", 0.5, 0.3333, 0.248], ["N", 0.6667, 0.6667, 0.248], ["N", 0.8333, 1.0, 0.248], ["N", 0.6667, 0.1667, 0.248], ["N", 0.8333, 0.5, 0.248], ["N", 0.0, 0.8333, 0.248], ["N", 1.0, 0.3333, 0.248], ["H", 0.3333, 1.0, 0.2709], ["H", 0.1667, 0.1667, 0.2709], ["H", 0.3333, 0.5, 0.2709], ["H", 0.5, 0.8333, 0.2709], ["H", 0.6667, 0.6667, 0.2709], ["H", 0.6667, 0.1667, 0.2709], ["H", 0.8333, 0.5, 0.2709], ["H", 0.0, 0.8333, 0.2709], ["H", 1.0, 0.3333, 0.2709], ["Zr", 0.8383, 0.3457, 0.9361], ["O", 0.3381, 0.6465, 0.792], ["O", 0.6771, 0.3617, 0.6731], ["O", 0.1915, 0.896, 0.8263], ["Zr", 0.9852, 0.8079, 0.9323], ["O", 0.5275, 0.5201, 0.6726], ["O", 0.679, 0.521, 0.7222], ["O", 0.1309, 0.7443, 0.7823], ["Zr", 0.6798, 0.9997, 0.9321], ["Zr", 0.0591, 0.9024, 0.7061], ["Zr", 0.6662, 0.5369, 0.9275], ["O", 0.5646, 0.4787, 0.8527], ["O", 0.0266, 0.3035, 0.8302], ["Hf", 0.1751, 0.0939, 0.8148], ["Hf", 0.8569, 0.2442, 0.7547], ["O", 0.5868, 0.4893, 0.7894], ["O", 0.6505, 0.1392, 0.7348], ["O", 0.3536, 0.9955, 0.9072], ["Zr", 0.2607, 0.488, 0.7063], ["O", 0.0647, 0.3431, 0.7246], ["O", 0.3747, 0.1838, 0.6707], ["O", 0.6326, 0.7717, 0.7845], ["O", 0.0233, 0.6974, 0.7184], ["O", 0.0088, 0.3914, 0.9061], ["Hf", 0.4358, 0.0486, 0.7522], ["O", 0.3059, 0.432, 0.7662], ["O", 0.1569, 0.8151, 0.9574], ["O", 0.8082, 0.1738, 0.9617], ["O", 0.9902, 0.5033, 0.6707], ["O", 0.3731, 0.546, 0.8409], ["O", 0.8633, 0.3516, 0.8608], ["O", 0.3532, 0.824, 0.8554], ["Zr", 0.6718, 0.7002, 0.7035], ["O", 0.6603, 0.8562, 0.7317], ["O", 0.0778, 0.7609, 0.8966], ["O", 0.1184, 0.1948, 0.7852], ["O", 0.8292, 0.1421, 0.6735], ["O", 0.8325, 0.0376, 0.8575], ["O", 0.9317, 0.6024, 0.8439], ["Zr", 0.9768, 0.7608, 0.8111], ["O", 0.1066, 0.092, 0.7256], ["Zr", 0.8248, 0.9326, 0.7649], ["Hf", 0.9541, 0.2317, 0.8702], ["Hf", 0.2842, 0.7764, 0.813], ["O", 0.8559, 0.0886, 0.727], ["O", 0.5024, 0.8416, 0.9099], ["O", 0.4878, 0.988, 0.9573], ["Zr", 0.2686, 0.2434, 0.7536], ["O", 0.7985, 0.7431, 0.9057], ["O", 0.3056, 0.6532, 0.6735], ["O", 0.1682, 0.8512, 0.6711], ["Zr", 0.6851, 0.4273, 0.7639], ["O", 0.8673, 0.8265, 0.7261], ["O", 0.4669, 0.6215, 0.7221], ["Hf", 0.2989, 0.8134, 0.6966], ["O", 0.5078, 0.3459, 0.9071], ["O", 0.8423, 0.5094, 0.9107], ["O", 0.0953, 0.9929, 0.906], ["Zr", 0.3201, 0.8203, 0.9316], ["O", 0.2721, 0.3009, 0.8279], ["Hf", 0.0016, 0.5595, 0.8818], ["Zr", 0.8551, 0.5249, 0.6939], ["O", 0.8244, 0.0926, 0.7831], ["O", 0.8333, 0.6564, 0.9593], ["O", 0.0, 0.9722, 0.9599], ["O", 0.8791, 0.5751, 0.7842], ["O", 0.7485, 0.3036, 0.7876], ["O", 0.0143, 0.0091, 0.6722], ["O", 0.4848, 0.9638, 0.6737], ["Zr", 0.0729, 0.1351, 0.9288], ["O", 0.0272, 0.4221, 0.779], ["O", 0.3808, 0.524, 0.9009], ["O", 0.0079, 0.475, 0.9603], ["O", 0.4868, 0.2604, 0.741], ["O", 0.3102, 0.1098, 0.7819], ["O", 0.3236, 0.3443, 0.7123], ["Zr", 0.8224, 0.8588, 0.8652], ["O", 0.9841, 0.9193, 0.7875], ["O", 0.2388, 0.6462, 0.7309], ["O", 0.8849, 0.0844, 0.9136], ["O", 0.4332, 0.9159, 0.7835], ["Hf", 0.0521, 0.5932, 0.7525], ["O", 0.8329, 0.6844, 0.6733], ["Zr", 0.2123, 0.4784, 0.9269], ["O", 0.1595, 0.3135, 0.9572], ["Hf", 0.4194, 0.7022, 0.8744], ["O", 0.6805, 0.8707, 0.9607], ["O", 0.2657, 0.9537, 0.7251], ["O", 0.4602, 0.8922, 0.7269], ["Hf", 0.6588, 0.0019, 0.7028], ["O", 0.3063, 0.145, 0.8593], ["Hf", 0.0146, 0.1746, 0.6964], ["Zr", 0.9166, 0.4283, 0.8184], ["O", 0.6627, 0.3465, 0.9569], ["O", 0.3103, 0.6502, 0.9572], ["Hf", 0.4871, 0.1789, 0.9291], ["O", 0.7881, 0.7327, 0.8284], ["O", 0.0241, 0.9395, 0.8483], ["O", 0.1335, 0.5689, 0.8302], ["O", 0.6081, 0.7628, 0.8579], ["Hf", 0.2087, 0.4271, 0.8058], ["Zr", 0.2103, 0.9498, 0.8722], ["Zr", 0.4667, 0.7441, 0.7566], ["O", 0.5398, 0.5281, 0.958], ["Hf", 0.5794, 0.6161, 0.8209], ["O", 0.1545, 0.3408, 0.6705], ["Zr", 0.3786, 0.3664, 0.8682], ["Zr", 0.4958, 0.3413, 0.6959], ["O", 0.2217, 0.6425, 0.9012], ["O", 0.3435, 0.1638, 0.9578], ["O", 0.6676, 0.1742, 0.9146], ["O", 0.8609, 0.4299, 0.7343], ["O", 0.6661, 0.8414, 0.6737], ["O", 0.1513, 0.2754, 0.8929]]}, "structure_after_r2scan": {"lattice_angstrom": [[9.567, 5.524, 0.0], [-9.567, 5.524, 0.0], [0.0, 0.0, 44.473]], "sites_fractional": [["Ga", 0.0031, 0.5018, 0.6301], ["Ga", 0.1672, 0.8359, 0.63], ["Ga", 0.0038, 0.0012, 0.6309], ["Ga", 0.168, 0.3341, 0.6283], ["Ga", 0.3342, 0.6677, 0.6297], ["Ga", 0.3395, 0.1696, 0.6309], ["Ga", 0.5068, 0.505, 0.6304], ["Ga", 0.6695, 0.8375, 0.6314], ["Ga", 0.4995, 0.9988, 0.6325], ["Ga", 0.6704, 0.3381, 0.632], ["Ga", 0.835, 0.6716, 0.6312], ["Ga", 0.8345, 0.1667, 0.6324], ["N", 0.1684, 0.6696, 0.6158], ["N", 0.3367, 0.0014, 0.6166], ["N", 0.171, 0.1674, 0.6164], ["N", 0.3372, 0.5019, 0.6164], ["N", 0.5023, 0.8351, 0.6166], ["N", 0.5053, 0.338, 0.6161], ["N", 0.6706, 0.6728, 0.6163], ["N", 0.837, 0.0023, 0.6168], ["N", 0.6671, 0.1676, 0.6186], ["N", 0.8355, 0.5044, 0.6166], ["N", 0.0013, 0.8353, 0.6163], ["N", 0.9985, 0.3325, 0.6161], ["Ga", 0.1667, 0.6671, 0.5723], ["Ga", 0.3343, 0.0003, 0.5728], ["Ga", 0.1674, 0.1662, 0.5725], ["Ga", 0.3344, 0.5005, 0.5724], ["Ga", 0.5007, 0.834, 0.5728], ["Ga", 0.501, 0.334, 0.5726], ["Ga", 0.6675, 0.6678, 0.5726], ["Ga", 0.8338, 0.0004, 0.5729], ["Ga", 0.6666, 0.1668, 0.5736], ["Ga", 0.8332, 0.5007, 0.5729], ["Ga", 0.9999, 0.8334, 0.5725], ["Ga", 0.9988, 0.3328, 0.5724], ["N", 0.0, 0.5, 0.5581], ["N", 0.1667, 0.8333, 0.5581], ["N", 0.0, 0.0, 0.5581], ["N", 0.1667, 0.3333, 0.5581], ["N", 0.3333, 0.6667, 0.5581], ["N", 0.3333, 0.1667, 0.5581], ["N", 0.5, 0.5, 0.5581], ["N", 0.6667, 0.8333, 0.5581], ["N", 0.5, 0.0, 0.5581], ["N", 0.6667, 0.3333, 0.5581], ["N", 0.8333, 0.6667, 0.5581], ["N", 0.8333, 0.1667, 0.5581], ["Ga", 0.0, 0.5, 0.5141], ["Ga", 0.1667, 0.8333, 0.5141], ["Ga", 0.0, 0.0, 0.5141], ["Ga", 0.1667, 0.3333, 0.5141], ["Ga", 0.3333, 0.6667, 0.5141], ["Ga", 0.3333, 0.1667, 0.5141], ["Ga", 0.5, 0.5, 0.5141], ["Ga", 0.6667, 0.8333, 0.5141], ["Ga", 0.5, 0.0, 0.5141], ["Ga", 0.6667, 0.3333, 0.5141], ["Ga", 0.8333, 0.6667, 0.5141], ["Ga", 0.8333, 0.1667, 0.5141], ["N", 0.1667, 0.6667, 0.4997], ["N", 0.3333, 1.0, 0.4997], ["N", 0.1667, 0.1667, 0.4997], ["N", 0.3333, 0.5, 0.4997], ["N", 0.5, 0.8333, 0.4997], ["N", 0.5, 0.3333, 0.4997], ["N", 0.6667, 0.6667, 0.4997], ["N", 0.8333, 1.0, 0.4997], ["N", 0.6667, 0.1667, 0.4997], ["N", 0.8333, 0.5, 0.4997], ["N", 0.0, 0.8333, 0.4997], ["N", 1.0, 0.3333, 0.4997], ["Ga", 0.1667, 0.6667, 0.4557], ["Ga", 0.3333, 1.0, 0.4557], ["Ga", 0.1667, 0.1667, 0.4557], ["Ga", 0.3333, 0.5, 0.4557], ["Ga", 0.5, 0.8333, 0.4557], ["Ga", 0.5, 0.3333, 0.4557], ["Ga", 0.6667, 0.6667, 0.4557], ["Ga", 0.8333, 1.0, 0.4557], ["Ga", 0.6667, 0.1667, 0.4557], ["Ga", 0.8333, 0.5, 0.4557], ["Ga", 0.0, 0.8333, 0.4557], ["Ga", 1.0, 0.3333, 0.4557], ["N", 0.0, 0.5, 0.4413], ["N", 0.1667, 0.8333, 0.4413], ["N", 0.0, 0.0, 0.4413], ["N", 0.1667, 0.3333, 0.4413], ["N", 0.3333, 0.6667, 0.4413], ["N", 0.3333, 0.1667, 0.4413], ["N", 0.5, 0.5, 0.4413], ["N", 0.6667, 0.8333, 0.4413], ["N", 0.5, 0.0, 0.4413], ["N", 0.6667, 0.3333, 0.4413], ["N", 0.8333, 0.6667, 0.4413], ["N", 0.8333, 0.1667, 0.4413], ["Ga", 0.0, 0.5, 0.3973], ["Ga", 0.1667, 0.8333, 0.3973], ["Ga", 0.0, 0.0, 0.3973], ["Ga", 0.1667, 0.3333, 0.3973], ["Ga", 0.3333, 0.6667, 0.3973], ["Ga", 0.3333, 0.1667, 0.3973], ["Ga", 0.5, 0.5, 0.3973], ["Ga", 0.6667, 0.8333, 0.3973], ["Ga", 0.5, 0.0, 0.3973], ["Ga", 0.6667, 0.3333, 0.3973], ["Ga", 0.8333, 0.6667, 0.3973], ["Ga", 0.8333, 0.1667, 0.3973], ["N", 0.1667, 0.6667, 0.3829], ["N", 0.3333, 1.0, 0.3829], ["N", 0.1667, 0.1667, 0.3829], ["N", 0.3333, 0.5, 0.3829], ["N", 0.5, 0.8333, 0.3829], ["N", 0.5, 0.3333, 0.3829], ["N", 0.6667, 0.6667, 0.3829], ["N", 0.8333, 1.0, 0.3829], ["N", 0.6667, 0.1667, 0.3829], ["N", 0.8333, 0.5, 0.3829], ["N", 0.0, 0.8333, 0.3829], ["N", 1.0, 0.3333, 0.3829], ["H", 0.3333, 1.0, 0.36], ["H", 0.1667, 0.1667, 0.36], ["H", 0.3333, 0.5, 0.36], ["H", 0.5, 0.8333, 0.36], ["H", 0.6667, 0.6667, 0.36], ["H", 0.6667, 0.1667, 0.36], ["H", 0.8333, 0.5, 0.36], ["H", 0.0, 0.8333, 0.36], ["H", 1.0, 0.3333, 0.36], ["Ga", 0.9993, 0.4977, 0.0014], ["Ga", 0.1635, 0.8304, 0.0004], ["Ga", 0.9956, 0.9942, 0.0029], ["Ga", 0.1632, 0.3294, 0.9996], ["Ga", 0.3275, 0.662, 0.9974], ["Ga", 0.3319, 0.1654, 0.0001], ["Ga", 0.5014, 0.5018, 0.9982], ["Ga", 0.6644, 0.8329, 0.0004], ["Ga", 0.4934, 0.9947, 0.9991], ["Ga", 0.6623, 0.3341, 0.0004], ["Ga", 0.8287, 0.6623, 0.0017], ["Ga", 0.8345, 0.1648, 0.9996], ["N", 0.1657, 0.6651, 0.0144], ["N", 0.3301, 0.9971, 0.0145], ["N", 0.1645, 0.1643, 0.0143], ["N", 0.3315, 0.4978, 0.0124], ["N", 0.493, 0.8282, 0.0136], ["N", 0.498, 0.3349, 0.0145], ["N", 0.6648, 0.6673, 0.0148], ["N", 0.8314, 0.9995, 0.0153], ["N", 0.6638, 0.1642, 0.0126], ["N", 0.8308, 0.4965, 0.015], ["N", 0.9974, 0.8282, 0.0153], ["N", 0.9992, 0.3298, 0.015], ["Ga", 0.1673, 0.6668, 0.0582], ["Ga", 0.3331, 0.9996, 0.0582], ["Ga", 0.167, 0.1671, 0.0583], ["Ga", 0.3335, 0.5002, 0.0573], ["Ga", 0.4984, 0.8323, 0.0577], ["Ga", 0.4999, 0.3342, 0.0582], ["Ga", 0.6661, 0.6668, 0.0584], ["Ga", 0.8327, 0.0002, 0.0588], ["Ga", 0.6662, 0.1662, 0.0576], ["Ga", 0.833, 0.4994, 0.0586], ["Ga", 1.0, 0.8323, 0.0589], ["Ga", 0.0, 0.3325, 0.0585], ["N", 0.0, 0.5, 0.0728], ["N", 0.1667, 0.8333, 0.0728], ["N", 0.0, 0.0, 0.0728], ["N", 0.1667, 0.3333, 0.0728], ["N", 0.3333, 0.6667, 0.0728], ["N", 0.3333, 0.1667, 0.0728], ["N", 0.5, 0.5, 0.0728], ["N", 0.6667, 0.8333, 0.0728], ["N", 0.5, 0.0, 0.0728], ["N", 0.6667, 0.3333, 0.0728], ["N", 0.8333, 0.6667, 0.0728], ["N", 0.8333, 0.1667, 0.0728], ["Ga", 0.0, 0.5, 0.1168], ["Ga", 0.1667, 0.8333, 0.1168], ["Ga", 0.0, 0.0, 0.1168], ["Ga", 0.1667, 0.3333, 0.1168], ["Ga", 0.3333, 0.6667, 0.1168], ["Ga", 0.3333, 0.1667, 0.1168], ["Ga", 0.5, 0.5, 0.1168], ["Ga", 0.6667, 0.8333, 0.1168], ["Ga", 0.5, 0.0, 0.1168], ["Ga", 0.6667, 0.3333, 0.1168], ["Ga", 0.8333, 0.6667, 0.1168], ["Ga", 0.8333, 0.1667, 0.1168], ["N", 0.1667, 0.6667, 0.1312], ["N", 0.3333, 1.0, 0.1312], ["N", 0.1667, 0.1667, 0.1312], ["N", 0.3333, 0.5, 0.1312], ["N", 0.5, 0.8333, 0.1312], ["N", 0.5, 0.3333, 0.1312], ["N", 0.6667, 0.6667, 0.1312], ["N", 0.8333, 1.0, 0.1312], ["N", 0.6667, 0.1667, 0.1312], ["N", 0.8333, 0.5, 0.1312], ["N", 0.0, 0.8333, 0.1312], ["N", 1.0, 0.3333, 0.1312], ["Ga", 0.1667, 0.6667, 0.1752], ["Ga", 0.3333, 1.0, 0.1752], ["Ga", 0.1667, 0.1667, 0.1752], ["Ga", 0.3333, 0.5, 0.1752], ["Ga", 0.5, 0.8333, 0.1752], ["Ga", 0.5, 0.3333, 0.1752], ["Ga", 0.6667, 0.6667, 0.1752], ["Ga", 0.8333, 1.0, 0.1752], ["Ga", 0.6667, 0.1667, 0.1752], ["Ga", 0.8333, 0.5, 0.1752], ["Ga", 0.0, 0.8333, 0.1752], ["Ga", 1.0, 0.3333, 0.1752], ["N", 0.0, 0.5, 0.1896], ["N", 0.1667, 0.8333, 0.1896], ["N", 0.0, 0.0, 0.1896], ["N", 0.1667, 0.3333, 0.1896], ["N", 0.3333, 0.6667, 0.1896], ["N", 0.3333, 0.1667, 0.1896], ["N", 0.5, 0.5, 0.1896], ["N", 0.6667, 0.8333, 0.1896], ["N", 0.5, 0.0, 0.1896], ["N", 0.6667, 0.3333, 0.1896], ["N", 0.8333, 0.6667, 0.1896], ["N", 0.8333, 0.1667, 0.1896], ["Ga", 0.0, 0.5, 0.2336], ["Ga", 0.1667, 0.8333, 0.2336], ["Ga", 0.0, 0.0, 0.2336], ["Ga", 0.1667, 0.3333, 0.2336], ["Ga", 0.3333, 0.6667, 0.2336], ["Ga", 0.3333, 0.1667, 0.2336], ["Ga", 0.5, 0.5, 0.2336], ["Ga", 0.6667, 0.8333, 0.2336], ["Ga", 0.5, 0.0, 0.2336], ["Ga", 0.6667, 0.3333, 0.2336], ["Ga", 0.8333, 0.6667, 0.2336], ["Ga", 0.8333, 0.1667, 0.2336], ["N", 0.1667, 0.6667, 0.248], ["N", 0.3333, 1.0, 0.248], ["N", 0.1667, 0.1667, 0.248], ["N", 0.3333, 0.5, 0.248], ["N", 0.5, 0.8333, 0.248], ["N", 0.5, 0.3333, 0.248], ["N", 0.6667, 0.6667, 0.248], ["N", 0.8333, 1.0, 0.248], ["N", 0.6667, 0.1667, 0.248], ["N", 0.8333, 0.5, 0.248], ["N", 0.0, 0.8333, 0.248], ["N", 1.0, 0.3333, 0.248], ["H", 0.3333, 1.0, 0.2709], ["H", 0.1667, 0.1667, 0.2709], ["H", 0.3333, 0.5, 0.2709], ["H", 0.5, 0.8333, 0.2709], ["H", 0.6667, 0.6667, 0.2709], ["H", 0.6667, 0.1667, 0.2709], ["H", 0.8333, 0.5, 0.2709], ["H", 0.0, 0.8333, 0.2709], ["H", 1.0, 0.3333, 0.2709], ["Zr", 0.8325, 0.3449, 0.9358], ["O", 0.2784, 0.6635, 0.7814], ["O", 0.6851, 0.3673, 0.6737], ["O", 0.1607, 0.8851, 0.8315], ["Zr", 0.9764, 0.8128, 0.9338], ["O", 0.5346, 0.5202, 0.6717], ["O", 0.686, 0.5264, 0.7223], ["O", 0.1302, 0.7838, 0.7807], ["Zr", 0.653, 0.9826, 0.9309], ["Zr", 0.069, 0.9079, 0.7075], ["Zr", 0.666, 0.5415, 0.9275], ["O", 0.5491, 0.4845, 0.8535], ["O", 0.0211, 0.3166, 0.8293], ["Hf", 0.1647, 0.1195, 0.8152], ["Hf", 0.8648, 0.2515, 0.7545], ["O", 0.6159, 0.5084, 0.7916], ["O", 0.6536, 0.1416, 0.734], ["O", 0.3397, 0.0021, 0.9074], ["Zr", 0.2589, 0.4901, 0.7015], ["O", 0.0779, 0.3402, 0.725], ["O", 0.3795, 0.1901, 0.6709], ["O", 0.6206, 0.7687, 0.785], ["O", 0.0301, 0.7039, 0.72], ["O", 0.9965, 0.3898, 0.9055], ["Hf", 0.4442, 0.0558, 0.7518], ["O", 0.3467, 0.4778, 0.7697], ["O", 0.1503, 0.8188, 0.9583], ["O", 0.8443, 0.1677, 0.9571], ["O", 0.9965, 0.5047, 0.6709], ["O", 0.3894, 0.6031, 0.8301], ["O", 0.8559, 0.359, 0.8603], ["O", 0.3579, 0.8354, 0.8539], ["Zr", 0.681, 0.7039, 0.7026], ["O", 0.656, 0.8464, 0.7319], ["O", 0.083, 0.7695, 0.8996], ["O", 0.1305, 0.2369, 0.7849], ["O", 0.8302, 0.1398, 0.6741], ["O", 0.8096, 0.0509, 0.8516], ["O", 0.9238, 0.6105, 0.8444], ["Zr", 0.9689, 0.7657, 0.8104], ["O", 0.1176, 0.1005, 0.7267], ["Zr", 0.8187, 0.935, 0.7652], ["Hf", 0.9415, 0.2343, 0.8675], ["Hf", 0.2825, 0.8056, 0.8124], ["O", 0.8561, 0.0862, 0.7276], ["O", 0.4797, 0.8359, 0.9091], ["O", 0.4779, 0.9858, 0.9566], ["Zr", 0.276, 0.2661, 0.7541], ["O", 0.796, 0.7422, 0.9068], ["O", 0.3128, 0.6604, 0.671], ["O", 0.1716, 0.8508, 0.6716], ["Zr", 0.6927, 0.4331, 0.7637], ["O", 0.8741, 0.8341, 0.7268], ["O", 0.4661, 0.6203, 0.7174], ["Hf", 0.305, 0.8159, 0.697], ["O", 0.5059, 0.3449, 0.9077], ["O", 0.8358, 0.5087, 0.9108], ["O", 0.0743, 0.999, 0.9091], ["Zr", 0.293, 0.8134, 0.9281], ["O", 0.2587, 0.3249, 0.8331], ["Hf", 0.9937, 0.565, 0.8813], ["Zr", 0.8671, 0.5307, 0.6954], ["O", 0.8257, 0.0979, 0.7828], ["O", 0.8276, 0.6557, 0.9601], ["O", 0.9865, 0.9736, 0.9615], ["O", 0.8921, 0.5815, 0.7849], ["O", 0.7517, 0.3076, 0.7867], ["O", 0.0201, 0.01, 0.6727], ["O", 0.491, 0.965, 0.6745], ["Zr", 0.0208, 0.1301, 0.9315], ["O", 0.0288, 0.4282, 0.7786], ["O", 0.3605, 0.5152, 0.8962], ["O", 0.992, 0.4731, 0.961], ["O", 0.4929, 0.2689, 0.7423], ["O", 0.3, 0.1328, 0.7835], ["O", 0.3339, 0.3568, 0.7129], ["Zr", 0.8188, 0.8904, 0.8673], ["O", 0.982, 0.9408, 0.7901], ["O", 0.231, 0.6378, 0.7253], ["O", 0.8412, 0.0374, 0.9071], ["O", 0.4334, 0.9599, 0.7889], ["Hf", 0.0759, 0.6152, 0.7557], ["O", 0.8384, 0.686, 0.6736], ["Zr", 0.2011, 0.4717, 0.9247], ["O", 0.1506, 0.3149, 0.9569], ["Hf", 0.41, 0.7048, 0.8711], ["O", 0.666, 0.8642, 0.9605], ["O", 0.2734, 0.9596, 0.7247], ["O", 0.4574, 0.8859, 0.7303], ["Hf", 0.6588, 0.9977, 0.7039], ["O", 0.3109, 0.1522, 0.8572], ["Hf", 0.0163, 0.1707, 0.6971], ["Zr", 0.9141, 0.4369, 0.8179], ["O", 0.6615, 0.3445, 0.9576], ["O", 0.2949, 0.6472, 0.9552], ["Hf", 0.4814, 0.1759, 0.9304], ["O", 0.7957, 0.7584, 0.8309], ["O", 0.0275, 0.9947, 0.8515], ["O", 0.1282, 0.5801, 0.8295], ["O", 0.6082, 0.7676, 0.8619], ["Hf", 0.2086, 0.4523, 0.8054], ["Zr", 0.186, 0.9682, 0.8746], ["Zr", 0.4543, 0.7064, 0.7555], ["O", 0.5334, 0.5271, 0.9575], ["Hf", 0.5904, 0.6308, 0.8221], ["O", 0.1531, 0.3329, 0.6694], ["Zr", 0.3754, 0.3557, 0.8711], ["Zr", 0.5027, 0.3457, 0.6962], ["O", 0.2088, 0.6362, 0.8987], ["O", 0.3492, 0.1678, 0.9598], ["O", 0.662, 0.1694, 0.9164], ["O", 0.8733, 0.4384, 0.7352], ["O", 0.672, 0.8428, 0.6734], ["O", 0.1236, 0.2641, 0.896]]}, "definitions": "The barrier for holes is the channel's valence edge less the insulator's, and that for electrons is the insulator's conduction edge less the channel's. By our own rule, the glass's valence edge passes over one filled level for every 20 anions, which in oxides usually puts it 0.2 to 0.7 eV under the highest, and with nitrogen can put it further. Its conduction edge passes over up to as many empty levels that are spread over fewer than ten atoms.", "run_times": ["r²SCAN and HSE06 on the channel's crystal (4 atoms): 11 s on 16 vCPUs (Intel Xeon).", "melt, quench and vibrations of the glass with PET-MAD, 6 runs (99 atoms): 1,718 to 1,877 s each on 4 vCPUs (AMD EPYC).", "r²SCAN relaxation of the glass in the DFT code, 6 runs (99 atoms): 141 to 843 s each on 16 vCPUs (AMD EPYC, Intel Xeon).", "levels of the glass in the DFT code, once with HSE06 and twice with dielectric-dependent PBE0, 6 runs (99 atoms): 269 to 452 s each on 16 vCPUs (AMD EPYC).", "melt and quench of the insulator on the channel with PET-MAD, 10 runs (282 atoms): 961 to 1,487 s each on 16 vCPUs (AMD EPYC).", "r²SCAN relaxation of the stack in the DFT code, 10 runs (372 atoms): 324 to 933 s each on 16 vCPUs (Intel Xeon)."]}